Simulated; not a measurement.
{"formula": "Ba2SmCu3O7", "space_group": "Pmmm", "property": "altermagnetism and spin splitting", "method": {"name": "r²SCAN", "program": "our DFT code", "known_error": "Its classing of a given order agreed with a second analysis for all 137 antiferromagnets in our tests, so it is as sure as the calculated order and structure."}, "notes": ["These values belong to the calculated collinear order, which may well not be the real one, and another order would have others.", "The class leaves out the moments of the 4f electrons that are held in the core, and so holds only while those have no order of their own.", "The remaining notes are on the crystal's structure and ground state.", "Sm is calculated as trivalent, with its 4f electrons held in the core, so their moment and levels are left out. Its PAW file is pslibrary's, regenerated with an added f projector that was set by agreement with VASP.", "Without a U, r²SCAN can turn an insulating oxide or halide with moments into a metal.", "r²SCAN can give a metal moments that are too large, or that the real one lacks, and can choose the wrong order."], "structure": {"cell": {"a": 3.85, "b": 3.886, "c": 11.681}, "sites": [["Ba", "2q", 0, 0, 0.3191], ["Sm", "1a", 0, 0, 0], ["Cu", "1h", 0.5, 0.5, 0.5], ["Cu", "2t", 0.5, 0.5, 0.1494], ["O", "1d", 0.5, 0, 0.5], ["O", "2r", 0, 0.5, 0.1271], ["O", "2s", 0.5, 0, 0.1269], ["O", "2t", 0.5, 0.5, 0.342]], "relaxed_in": "r²SCAN", "starting_structure": "a measured one from the Crystallography Open Database"}, "values": {"is_altermagnet_without_4f_moments": false, "largest_spin_moment_within_a_sphere_without_4f_moments_μB": 0.42}, "ground_state": {"method": "r²SCAN", "program": "our DFT code", "energy_above_hull_meV_per_atom": 3, "magnetic_order_without_4f_moments": "antiferromagnetic"}, "notes_on_the_results": {"notes": ["In the calculated order, spins are opposed in all of the Cu2–Cu2 pairs at 3.49 Å and in all at 3.85 Å. An element's sites are numbered as they come in the structure. The real crystal's pattern can be another.", "It isn't an altermagnet, since a translation takes one spin's atoms to the other's, which makes the two spins' bands the same at every k-point. None of the orders that were searched is one."]}}